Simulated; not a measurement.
{"formula": "K3Tl3AgBr8", "space_group": "C2/m", "property": "refractive index and optical absorption", "method": {"name": "r²SCAN+rVV10 by independent particles, moved to HSE06's gap, without excitons, local fields, phonons or spin–orbit coupling", "program": "dft", "known_error": "Our tests don't cover a spectrum that fails its checks."}, "notes": ["The remaining notes are on the crystal's structure and ground state.", "Without a U, the gap in r²SCAN+rVV10 of a compound with moments on an open d shell can be several times too narrow.", "r²SCAN+rVV10 can choose the wrong magnetic order, or give one to a crystal that really has none."], "caution": "Some of these results are doubtful; see the notes after them.", "structure": {"cell": {"a": 15.801, "b": 9.124, "c": 9.301, "beta": 124.86}, "sites": [["K", "2a", 0, 0, 0], ["K", "4e", 0.25, 0.25, 0], ["Tl", "2d", 0, 0.5, 0.5], ["Tl", "4f", 0.25, 0.25, 0.5], ["Ag", "2b", 0, 0.5, 0], ["Br", "4i", 0.2472, 0, 0.242], ["Br", "4i", 0.2993, 0, 0.8022], ["Br", "8j", 0.0016, 0.2765, 0.7805]], "relaxed_in": "r²SCAN+rVV10", "starting_structure": "a calculated one from the Alexandria database"}, "values": {"refractive_index_at_589_nm": null, "onset_of_direct_absorption_at_1_per_μm_eV": null}, "ground_state": {"method": "r²SCAN+rVV10", "program": "dft", "energy_above_hull_meV_per_atom": 80, "magnetic_order": "antiferromagnetic"}, "notes_on_the_results": {"notes": ["The unshifted direct gap is under 0.15 eV. The dipoles grow as one over that gap, and a shift doesn't shrink them, so the absorption near the edge can be far too high. So none of the figures in these notes is given as a value.", "Optical spectrum by independent particles, in the DFT code with r²SCAN+rVV10, without excitons, local fields, phonons or spin–orbit coupling. Every transition is moved up by 0.48 eV, which makes the least direct gap 0.62 eV, as in HSE06. The band gap in HSE06 is 0.59 eV, and without phonons nothing is absorbed between the two.", "The transition across r²SCAN+rVV10's least direct gap is forbidden or nearly so: its Kane energy 2|p|²/m is under 0.01 eV. No transition at that point up to 3.0 eV higher has a mean Kane energy of 1 eV.", "Averaged over polarisations, absorption reaches 1 per μm (10⁴ cm⁻¹) at 0.71 eV, which is 0.12 eV above the band gap of 0.59 eV, and 10 per μm at 3.02 eV. At 589 nm (2.10 eV) it is 3.5 per μm.", "Some polarisation reaches 1 per μm at 0.66 eV, and at 0.89 eV all of them do, a spread of 0.24 eV. The first polarisation lies at 7° from c and the last along b, 90° apart. In between, the strongest absorption falls back to 1.5 per μm, at 0.85 eV.", "Up to 8 eV, the mean ε₂, smoothed by 0.1 eV, has 5 peaks, of which the lowest in energy and the most prominent are 1.2 at 1.0 eV, 2.4 at 3.1 eV, 5.5 at 6.5 eV and 4.1 at 7.5 eV.", "With the ions held, the mean permittivity is 4.12 in the static limit, for a long-wave index of 2.03 and a birefringence of 0.136. At 589 nm the mean refractive index is 1.90 (1.80 along b, 1.86 at 13° from c and 2.03 at 22° from a), with a birefringence of 0.230. That photon's energy lies above the direct gap, so the index there is the real part of a complex one, and can change fast with the wavelength. The mean index rises by 0.0255 from 656 to 486 nm, for an Abbe number of 35.4, which doesn't count, since the crystal absorbs at or near those wavelengths.", "Sunlight (AM1.5G) offers 62.9 mA/cm² above the band gap of 0.59 eV, of which a film 500 nm thick on a mirror, with no reflection at its front, absorbs 43.4. With only the radiative loss of a perfect absorber with that gap, the film's efficiency would be 12.4%.", "The shift exceeds the gap that it corrects, so the strength of the absorption near the edge is uncertain. In a magnet one shift for all transitions is crude, and those within an ion's own shell, which colour many such crystals, are missing. With Tl, spin–orbit coupling could lower the edge by anything from almost nothing to about 1.2 eV, and no value from this spectrum is corrected for that. If p, d or f levels of Tl form a band edge, spin–orbit coupling mixes them, which can brighten a weak or forbidden transition, though not one that parity forbids, and can shrink the spread between polarisations.", "The remaining notes are on the crystal's structure and ground state.", "The ground state's band edges weren't searched for again with spin–orbit coupling, so its gap with that may be too wide."]}, "run_times": {"this_property": ["HSE06 single point with band energies, 2 runs (30 atoms, 4 k-points, spin-polarised): 62 s (bands at 6 k-points) and 80 s (bands at 5 k-points) on 32 vCPUs (Intel Xeon).", "PBEsol+U single point (30 atoms, 4 k-points, spin-polarised): 29 s on 4 vCPUs (Intel Xeon).", "HSE06 single point (30 atoms, 4 k-points, spin-polarised): 30 s on 32 vCPUs (Intel Xeon).", "r²SCAN+rVV10 single point with independent-particle optics (30 atoms, 90 k-points, 45-point k-mesh for the optics, 326 bands, k·p interpolation between the k-points, spin-polarised): 7.4 min on 16 vCPUs (Intel Xeon).", "r²SCAN+rVV10 single point with independent-particle optics (30 atoms, 90 k-points, 1 k-point for the optics, 41 empty bands, spin-polarised): 4.5 min on 16 vCPUs (Intel Xeon).", "Together these used 4.7 vCPU-hours."]}}